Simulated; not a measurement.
{"formula": "Sr2MgWO6", "space_group": "Fm-3m", "property": "Bader charges", "method": {"name": "r²SCAN, with Bader's analysis of the density", "program": "our DFT code", "known_error": "In our tests on over 100 crystals, our DFT code's and VASP's mean charges of an element differed by 0.01 e in the median, and by about 0.3 e at most, in perchlorates, where our DFT code's match a calculation with all the electrons."}, "notes": ["A Bader charge is not an oxidation state: in a salt it's usually smaller, and in an alloy it also counts how the atoms share the space.", "Our own script averages the atoms' charges, and gives any maximum of the density on a bond between two like atoms of a non-metal or metalloid to those atoms.", "The values leave out spin–orbit coupling.", "The remaining notes are on the crystal's structure and ground state.", "A real form can lie above another if it is made at high pressure or temperature. DFT can also misrank two forms, as r²SCAN puts rutile above anatase, and hcp Co above bcc.", "In a wide-gap oxide of Ti, V, Nb, Ta, Mo or W, the gap in r²SCAN is typically 0 to 15% below the measured edge of absorption, by our tests."], "caution": "The crystal's structure or ground state is in some doubt; see the notes after the results.", "structure": {"cell": {"a": 7.911}, "sites": [["Sr", "8c", 0.25, 0.25, 0.25], ["Mg", "4a", 0, 0, 0], ["W", "4b", 0.5, 0.5, 0.5], ["O", "24e", 0.2581, 0, 0]], "relaxed_in": "r²SCAN", "starting_structure": "a calculated one from the Materials Project"}, "values": {"mean_charges_e": {"Sr": 1.65, "Mg": 1.76, "W": 3.13, "O": -1.36}, "mean_basin_volumes_Å3": {"Sr": 16.0, "Mg": 4.3, "W": 8.3, "O": 13.2}}, "ground_state": {"method": "r²SCAN", "program": "our DFT code", "energy_above_hull_meV_per_atom": 6, "magnetic_order": "none"}, "notes_on_the_results": {"notes": ["The remaining notes are on the crystal's structure and ground state.", "The crystal lies 6 meV per atom above another structure of this formula, one from the Materials Project in space group I4/m."]}, "run_times": {"this_property": ["Our DFT code, r²SCAN single point with Bader charges (10 atoms, 7×7×7 k-mesh): 8 s on 4 vCPUs (AMD EPYC)."]}}